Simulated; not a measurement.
{"formula": "La2Ge2Si", "space_group": "C2/m", "property": "relaxed structure and formation energy", "method": {"name": "r²SCAN", "program": "dft", "known_error": "On alloys and other crystals with few anions or none in our tests, it missed measured formation enthalpies by 0.05 eV per atom and volumes by 1.5% on average. Its competing phases and elements may have used any of our builds. Put on one zero, their energies agreed within 0.13 meV per atom in nine of ten, but about one magnetic run in fifty ended in another state."}, "notes": ["A learned potential took the relaxation's first steps, and DFT finished it. No distortion of lower symmetry was looked for, except any that an order of spins or orbitals brings, so the crystal may be unstable against one.", "The hull is built from a list of measured and predicted phases of these elements, in the same method. Most of those were relaxed by a learned potential and then loosely by DFT, which in a few left the potential's cell as it was.", "The states at the Fermi level are averaged over about 0.1 eV.", "A label such as La1 counts that element's sites, in the structure's order.", "The formation energy is relative to double hcp La, diamond Ge and diamond Si.", "Our list of phases has no other structure of this formula, so none was compared."], "structure": {"cell": {"a": 11.35, "b": 4.325, "c": 10.781, "beta": 110.82}, "sites": [["La", "4i", 0.0889, 0, 0.4016], ["La", "4i", 0.3005, 0, 0.8609], ["Ge", "4i", 0.0511, 0, 0.9147], ["Ge", "4i", 0.3456, 0, 0.3596], ["Si", "4i", 0.4452, 0, 0.1959]], "relaxed_in": "r²SCAN", "before_relaxation": {"source": "a calculated one from the Alexandria database", "space_group": "C2/m", "cell": {"a": 11.315, "b": 4.356, "c": 10.867, "beta": 112.58}, "sites": [["La", "4i", 0.0923, 0, 0.4017], ["La", "4i", 0.2987, 0, 0.8599], ["Ge", "4i", 0.0478, 0, 0.9123], ["Ge", "4i", 0.3523, 0, 0.3645], ["Si", "4i", 0.4447, 0, 0.1963]]}}, "values": {"formation_energy_eV_per_atom": -0.808, "energy_above_hull_meV_per_atom": 38, "cohesive_energy_eV_per_atom": 4.87, "band_gap_eV": 0.0, "states_at_fermi_level_per_eV_per_atom": 0.45, "unenhanced_sommerfeld_coefficient_mJ_per_K2_per_mol_of_atoms": 1.05, "density_g_per_cm3": 6.06, "volume_Å3_per_atom": 24.73, "magnetic_order": "none", "dimensions_of_bonding": 3, "is_polar": false, "nearest_neighbours_Å": {"Ge–Si": 2.41, "La–Ge": 3.08}, "neighbours": {"La1": "6 Ge at 3.10 to 3.41 Å, 2 Si at 3.11 Å and 1 La at 3.41 Å", "La2": "7 Ge at 3.08 to 3.45 Å and 4 Si (1 at 3.16, 1 at 3.39 and 2 at 3.41 Å)", "Ge1": "2 Si at 2.48 Å, 1 Ge at 2.50 Å and 6 La at 3.08 to 3.45 Å", "Ge2": "1 Si at 2.41 Å and 7 La at 3.10 to 3.41 Å", "Si": "3 Ge (1 at 2.41 and 2 at 2.48 Å) and 6 La at 3.11 to 3.41 Å"}, "lowest_mixture_of_other_formulas": [{"formula": "La3Ge2Si2", "space_group": "C2/m", "share_of_atoms": 0.503, "formation_energy_eV_per_atom": -0.859, "structure_is_from": "Alexandria"}, {"formula": "La3Ge5", "space_group": "Fdd2", "share_of_atoms": 0.41, "formation_energy_eV_per_atom": -0.855, "structure_is_from": "the Materials Project"}, {"formula": "La6Si11", "space_group": "P2_1/c", "share_of_atoms": 0.087, "formation_energy_eV_per_atom": -0.733, "structure_is_by_analogy": true}], "energy_above_that_mixture_meV_per_atom": 38}, "notes_on_the_results": {"notes": ["No lower state came from starting with parallel or opposed spins."]}, "run_times": {"relaxation_and_ground_state": ["The learned potential PET-MAD, first guess at the structure, which DFT may not use (10 atoms): 13 s on 4 vCPUs (Intel Xeon).", "r²SCAN single point (10 atoms, 40 k-points, spin-polarised): 3 s on one H100 GPU.", "r²SCAN single point, 11 runs (light settings): from 13 s (10 atoms, 162 k-points) to 50 s (20 atoms, 64 k-points, spin-polarised) on 4 vCPUs, summing to 5.6 min.", "r²SCAN single point (10 atoms, 400 k-points): 8 s on 16 vCPUs (AMD EPYC 9R45).", "r²SCAN relaxation (10 atoms, 180 k-points, 8 steps): 72 s on 4 vCPUs (Intel Xeon 6975P-C).", "r²SCAN single point with band energies (10 atoms, 200 k-points, bands at 282 k-points): 1.9 min on 4 vCPUs (Intel Xeon Platinum 8488C).", "Together these used 38 vCPU-minutes and 3 s of an H100."]}}